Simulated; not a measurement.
{"formula": "Ba4Ti3O10", "space_group": "Fmm2", "property": "Seebeck coefficient against doping and temperature", "of": {"carriers": "holes"}, "method": {"name": "Boltzmann equation at a constant relaxation time, on HSE06's bands with spin–orbit coupling, as our own script fitted them to its levels and r²SCAN's", "program": "The DFT code and BoltzTraP2 26.3.1", "known_error": "In our only tests with gaps over 1 eV in r²SCAN, on three oxides and TiCoSb, whose gaps reach 2.2 eV, it fell short of all 14 measured coefficients, typically by a third. Our checks add no k-points between the lines that a note describes, so a value can occasionally be off by several times what they show, above all where many bands cross near an edge, as in a supercell."}, "notes": ["Each mass is that of one parabolic band with as many holes and the same conductivity or Seebeck coefficient.", "The values without an axis are for grains of all orientations side by side.", "While one sign of carrier conducts, the coefficient depends on how the relaxation time changes with energy, and not on its length. The second set of values has scattering in proportion to the density of states, which in doped crystals missed measurements by more, nearly always falling short, and sometimes had the wrong sign.", "Doping only moves the Fermi level in the static crystal's bands, which is crude at 10²¹ per cm³. Phonon drag and polarons are left out, and whether the crystal can be so doped or so heated isn't calculated.", "The remaining notes are on the crystal's structure and ground state.", "The gap in r²SCAN is typically 20 to 30% too narrow, by our tests."], "caution": "Some of these results are doubtful; see the notes after them.", "values": {"net_doping_per_cm3": [1e+18, 1e+19, 1e+20, 1e+21], "seebeck_coefficient_microvolt_per_K": {"300 K": [770, 571, 372, 170], "600 K": [812, 613, 414, 213], "900 K": [840, 642, 443, 243]}, "seebeck_coefficient_with_scattering_by_density_of_states_microvolt_per_K": {"300 K": [783, 585, 388, 198], "600 K": [823, 624, 425, 221], "900 K": [831, 633, 434, 229]}, "seebeck_coefficient_by_axis_microvolt_per_K": {"a": {"300 K": [772, 574, 375, 172], "600 K": [812, 614, 415, 213], "900 K": [839, 640, 442, 242]}, "b": {"300 K": [725, 527, 328, 129], "600 K": [787, 589, 391, 197], "900 K": [859, 660, 463, 273]}, "c": {"300 K": [774, 575, 376, 173], "600 K": [813, 615, 416, 214], "900 K": [839, 641, 442, 242]}}, "conductivity_over_relaxation_time_1e18_per_ohm_m_s": {"300 K": [0.0063, 0.063, 0.63, 6.3], "600 K": [0.0063, 0.063, 0.63, 6.3], "900 K": [0.0061, 0.061, 0.61, 6.1]}, "conductivity_over_relaxation_time_by_axis_1e18_per_ohm_m_s": {"a": {"300 K": [0.0088, 0.088, 0.88, 8.8], "600 K": [0.0089, 0.089, 0.89, 8.9], "900 K": [0.0086, 0.086, 0.86, 8.6]}, "b": {"300 K": [0.0012, 0.012, 0.12, 1.0], "600 K": [0.0009, 0.009, 0.089, 0.82], "900 K": [0.00086, 0.0086, 0.086, 0.84]}, "c": {"300 K": [0.0089, 0.089, 0.89, 9.0], "600 K": [0.0091, 0.091, 0.91, 9.1], "900 K": [0.0088, 0.088, 0.88, 8.8]}}, "fermi_level_below_the_valence_band_top_eV": {"300 K": [-0.17, -0.11, -0.05, 0.02], "600 K": [-0.39, -0.27, -0.15, -0.01], "900 K": [-0.61, -0.43, -0.25, -0.06]}, "conductivity_mass_in_electron_masses": {"300 K": [4.5, 4.5, 4.5, 4.5], "600 K": [4.5, 4.5, 4.5, 4.5], "900 K": [4.6, 4.6, 4.6, 4.6]}, "seebeck_mass_in_electron_masses": {"300 K": [8.5, 8.5, 8.4, 7.4], "600 K": [5.9, 5.9, 5.8, 5.4], "900 K": [4.9, 4.9, 4.8, 4.6]}, "highest_power_factor_over_relaxation_time_1e10_W_per_m_K2_s": {"300 K": 18, "600 K": 28, "900 K": 36}, "doping_at_that_power_factor_per_cm3": {"300 K": 9e+20, "600 K": 1e+21, "900 K": 1e+21}, "seebeck_coefficient_at_that_power_factor_microvolt_per_K": {"300 K": 180, "600 K": 213, "900 K": 243}, "gap_of_these_bands_eV": 3.84}, "structure": {"cell": {"a": 5.701, "b": 29.168, "c": 5.722}, "sites": [["Ba", "8c", 0, 0.0677, 0], ["Ba", "8c", 0, 0.2016, 0.0016], ["Ti", "4a", 0, 0, 0.4855], ["Ti", "8c", 0, 0.1374, 0.4879], ["O", "8c", 0, 0.068, 0.5158], ["O", "8c", 0, 0.2036, 0.5152], ["O", "8d", 0.244, 0, 0.2691], ["O", "16e", 0.2446, 0.1369, 0.2669]], "relaxed_in": "r²SCAN", "starting_structure": "a calculated one from the Materials Project"}, "ground_state": {"method": "r²SCAN", "program": "dft", "energy_above_hull_meV_per_atom": 3, "magnetic_order": "none"}, "notes_on_the_results": {"notes": ["The bands are r²SCAN's, corrected by a fit to HSE06's own levels at 36 k-points. Near the edges the fit misses a point that is left out of it by about 3 meV, on average.", "The bands have a gap of 3.84 eV, against a gap of 2.73 eV in r²SCAN with spin–orbit coupling.", "The sums count the calculated bands' states within 1.2 eV of the band edges, with BoltzTraP2's limit on the Fermi function's argument (fd._FD_XMAX) set to 60. For the second set, our script finds the mean squared velocity at each energy in bins of 0.005 meV, on up to eight randomly shifted k-meshes.", "BoltzTraP2 interpolated the bands from 788 k-points that symmetry leaves distinct, and misses further points near the edges by about 1 meV. The crystal's lattice planes lie up to 14.6 Å apart, so each k-point near a band edge was put on a line of 16 across the zone, at right angles to those planes. As a check, the sums were repeated with lines of half as many, and with a Fourier series that is smoother from one line to the next, each time with other random shifts. That changes the given tables of Seebeck coefficients and conductivities by 4% or less, with a coefficient's size taken as at least 86 μV/K and at most 500.", "The highest power factor is sought among the dopings of 10¹⁷ to 10²¹ per cm³ that give the coefficient the carriers' own sign, and leave the Fermi level within 0.5 eV of the gap. At 600 and 900 K it is still rising at one of those limits."]}, "run_times": {"this_property": ["r²SCAN+SOC single point with band energies, 12 runs (17 atoms, 40 k-points): from 18 s (bands at 6 k-points) to 3.5 min (bands at 96 k-points) on 16 vCPUs, summing to 19 min.", "Gaussian-process model of a hybrid's correction to the bands, 3 runs: 2 to 3 s each on 4 vCPUs (AMD EPYC), summing to 7 s.", "HSE06+SOC single point with band energies, 2 runs (17 atoms, 15 k-points, light settings): 4.0 min (bands at 12 k-points) and 5.6 min (bands at 18 k-points) on 16 vCPUs (AMD EPYC).", "BoltzTraP2, band interpolation and Boltzmann transport, 3 runs (17 atoms, 36 bands): from 45 s (431 irreducible k-points) to 70 s (788 irreducible k-points) on 4 vCPUs (AMD EPYC), summing to 3.0 min.", "Together these used 7.9 vCPU-hours."]}}